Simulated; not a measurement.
{"step": "Ru(EtCp)2* → Ru(cyclo[C(CH2CH3)CCHCHCH])(EtCp)* + H*", "covered_by": "CO*, 10 in the cell, or 5.9 a nm²", "abbreviations": {"EtCp": "ethylcyclopentadienyl, C7H9"}, "face": "Ru(10-15)", "about": "Part of a network of reactions for the thermal atomic layer deposition of Ru on itself. The slab was cut from the crystal at rev-vdW-DF2's lattice (a = 2.711, c = 4.276 Å), and is 7.2 Å thick, with its lowest 50% of atoms held. It has narrow (0001) terraces, between steps of both close-packed sorts. In rev-vdW-DF2's tests of this slab with Cl, CO and an adatom, a finer k-mesh than the energies' moved an energy of adsorption by up to 0.01 eV (0.6%), a wider cell (where the site was the same) by 0.01 eV (0.6%), and more held layers by 0.13 eV (7.0%), where the percentages are of those energies' mean size.", "method": "Plane-wave PAW DFT in our DFT code. rev-vdW-DF2 made the structures and vibrations, from starts that learned potentials proposed, and r²SCAN+rVV10, optB88-vdW and RPBE are single points on those structures. optB88-vdW is close kin to rev-vdW-DF2, so their agreement shows little. RPBE has no dispersion, so it binds large fragments too weakly, to the slab and to each other. A star marks what is adsorbed. Energies are electronic, with no zero-point energy unless they say so. PET-MAD ran with D3 dispersion. The slab is Ru100, with its lowest 50 atoms held, in a cell of 1.69 nm² by 27.5 Å, with a dipole correction. Its k-mesh is 2×2 shifted for structures and 2×2 shifted for energies, which are extrapolated from a Gaussian smearing of 0.2 eV. Each energy had a search for lower electronic states. rev-vdW-DF2's also tested for a magnet, and the other methods have spin only where it found one. In a bond or a structure the slab's atoms are marked (s) and the layer's (l), and z is from the slab's highest atom under the layer alone. Atoms count as bonded within 1.22 times the sum of their covalent radii plus 0.1 Å, and hollows of different stacking aren't told apart. Wavenumbers are with the slab held still, so by the reduced mass the stretch of a bond to one of its atoms is too low, by up to about half where that atom is much the lighter. The layer is held still too, so the stretch of a heavy atom's bond to one of its light atoms can be several times too low. The layer's copies are spectators, and whatever the equation names is added to them. Every structure has that same count, which stay whole on the slab but are arranged anew, and its energy is taken against the layer alone, as its own search arranged it, which needn't be the lowest way. What is added can squeeze the spectators into the rest of a small cell, which can cost more than on a wide face at this coverage. Only a metal atom that is added, bare or in a complex, may bond to spectators, and not if one of its ligands is their like. Any other bond to one counts as another species, and so as another step. Whether such a layer would form, or last at a process's temperature, isn't tested here. Each reactant and product is at its lowest found, in a cell of its own with the whole layer. But Ru(EtCp)2* was sought by landing the free molecule, so a lower form may lie behind a barrier. A path may pass through such a form, and the values still count from the given one.", "the_layer_alone_in_rev-vdW-DF2": {"copies_by_their_bonds": {"C to 2 Ru": 10}}, "search": "The learned potential PET-MAD began 18 scans and 40 guesses with the bonds half made, tried tops in 112 further arrangements of the spectators, and refined the lowest. DFT tried 3 of its lowest paths, and a lower one may exist. Moves between sites, of the spectators too, are taken to be faster than the step.", "known_errors": ["Against 15 barriers of small molecules on Ru, Rh, Ir and NiAl, derived from measurements (three are those of functionals that match molecular beams, one of them RPBE), the mean absolute error was 0.41 eV (46% of the mean size) in rev-vdW-DF2, 0.50 (55%) in r²SCAN+rVV10, 0.35 (39%) in optB88-vdW and 0.16 (18%) in RPBE. On average rev-vdW-DF2 put the 7 from the gas 0.56 eV (77%) too low, the 5 splittings on the surface 0.29 eV (31%) too low and the 3 recombinations 0.28 eV (22%) too high. In rev-vdW-DF2, 29 differences between them of over 0.2 eV (0.87 on average) were 58% off, and 86% had the right sign. So rev-vdW-DF2 missed our pass mark (0.2 eV and 25%, with differences under 50% off and 85% right in sign). RPBE met it. Trends between faces are barely tested. No measured case had a halogen, a precursor or a large ligand, or was on Mo or a silicide.", "In all 26 whole reactions that were checked against tabulated enthalpies (of metal halides, carbonyls and RuO₄), all four methods put the way from the gaseous precursor to the film too far uphill, by a mean 1.6 to 1.9 eV a molecule (47% to 57% of the mean size). Their spread doesn't show this error, and how it's shared among the steps is unknown.", "That check is of clean faces. Among spectators only two values were checked, water's binding among O on Ru and CO's barrier to burning among O on Rh (with 0.44 of a layer, against the measured 0.5), and the mean absolute error was 0.18 eV (20% of the mean size) in rev-vdW-DF2, 0.33 (37%) in r²SCAN+rVV10, 0.18 (21%) in optB88-vdW and 0.27 (30%) in RPBE. These are too few for a pass.", "A lower arrangement may exist. A fragment that is no step's reactant has seldom had such a start.", "Of 161 random states and tops on covered faces, a search twice as long from another seed found one lower by over 0.1 eV for 29 (18%), by 1.12 eV at most, and only a higher one for 25. It found one for 1 of the 2 that had none.", "In 14 random cases with no spin in the narrower cells, VASP's r²SCAN+rVV10 gave the saddles' heights over their two ends within 0.008 eV of this program's on average (1.0% of their mean size), and 0.04 eV at worst."], "outcome": "The top is a saddle that was converged on DFT's forces, with a negative curvature along its mode. DFT relaxations from its two sides gave the structures before and after it. Those could stop at 0.05 eV/Å, so either may be a shelf and no true minimum.", "top_above_the_reactants_eV": {"covered": {"rev-vdW-DF2": 0.23, "r²SCAN+rVV10": 0.27, "optB88-vdW": 0.26, "RPBE": 0.09, "range": "0.18 eV, 85% of their mean size (0.04 eV without RPBE)"}, "clean": {"rev-vdW-DF2": 0.56, "r²SCAN+rVV10": 0.62, "optB88-vdW": 0.45, "RPBE": 0.01}}, "top_above_the_free_molecule_eV": {"covered": {"rev-vdW-DF2": -2.75, "r²SCAN+rVV10": -3.26, "optB88-vdW": -2.8, "RPBE": 0.98, "range": "4.24 eV, 173% of their mean size (0.51 eV without RPBE)", "signs": "differ, but only by RPBE's"}, "clean": {"rev-vdW-DF2": -2.51, "r²SCAN+rVV10": -3.02, "optB88-vdW": -2.41, "RPBE": 0.31}}, "rise_of_the_top_from_the_clean_face_eV": {"rev-vdW-DF2": -0.24, "r²SCAN+rVV10": -0.23, "optB88-vdW": -0.39, "RPBE": 0.68, "range": "1.07 eV, 278% of their mean size (0.16 eV without RPBE)", "signs": "differ, but only by RPBE's"}, "rates": {"about": "By transition-state theory, at kT/h over the highest in free energy of the top and the two sides, with no tunnelling, diffusion or count of equivalent paths. Where two fragments meet, a constant is per site, and is to be multiplied by both coverages. The adsorbate's atoms vibrate harmonically on a rigid slab, with imaginary modes and those under 50 cm⁻¹ raised to that, which understates the entropy of what is loosely bound. They leave out the layer's own vibrations and the entropy of its arrangements. The products apart have no energy here, so no rise to them is counted.", "°C": [200, 300, 400], "forward": {"rev-vdW-DF2_zero_point_change_to_the_top_eV": -0.06, "rev-vdW-DF2_prefactor_over_the_top_at_300_°C_per_s": "1.0e+13", "log10_rate_constant_per_s": {"rev-vdW-DF2": [11.1, 11.5, 11.8], "r²SCAN+rVV10": [10.8, 11.2, 11.5], "optB88-vdW": [10.9, 11.3, 11.6], "RPBE": [12.6, 12.7, 12.8], "range": [1.8, 1.5, 1.3], "range_without_RPBE": [0.3, 0.3, 0.3]}}, "from_the_gas": {"about": "Of an ideal gas that is trapped at every collision, and then either leaves or takes this step, on 15 sites a nm². It assumes a free way to where the path begins, which may be a ready hole in the layer, so the real chance may be orders of magnitude lower.", "collisions_per_site_and_s_at_10_Pa": [4800.0, 4300.0, 4000.0], "log10_chance_per_collision_if_the_way_in_is_free": {"rev-vdW-DF2": [0.0, 0.0, 0.0], "r²SCAN+rVV10": [0.0, 0.0, 0.0], "optB88-vdW": [0.0, 0.0, 0.0], "RPBE": [-15.1, -13.3, -12.0], "range": [15.1, 13.3, 12.0], "range_without_RPBE": [0.0, 0.0, 0.0]}}}, "in_rev-vdW-DF2": {"apart": {"Ru(EtCp)2*": "Ru to 3 Ru; C to 1 Ru (×5)", "H*": "H to 3 Ru"}, "along_the_path": {"before": {"eV_against_the_top_on_the_structures_mesh": -0.16, "parting_C26–H27_Å": 1.17, "bonded": "Ru to 3 Ru; C to 1 Ru (×5)"}, "top": {"eV_against_the_top_on_the_structures_mesh": 0.0, "parting_C26–H27_Å": 1.44, "bonded": "Ru to 3 Ru; C to 2 Ru; C to 1 Ru (×4)"}, "after": {"eV_against_the_top_on_the_structures_mesh": -1.07, "parting_C26–H27_Å": 2.58, "bonded": "Ru to 3 Ru; C to 1 Ru (×5); H to 1 Ru"}}, "at_the_top": {"bonds_to_the_slab_Å": {"Ru1–Ru(s)": [2.53, 2.73, 2.78], "C25–Ru(s)": [2.47, 2.52], "C26–Ru(s)": [2.07], "C28–Ru(s)": [2.25], "C30–Ru(s)": [2.45], "C32–Ru(s)": [2.16]}, "own_bonds_Å": {"C2–C6": 1.53, "Ru1–C9": 2.32, "C6–C9": 1.5, "Ru1–C10": 2.28, "C9–C10": 1.42, "Ru1–C12": 2.26, "C10–C12": 1.44, "Ru1–C14": 2.26, "C12–C14": 1.43, "Ru1–C16": 2.25, "C9–C16": 1.45, "C14–C16": 1.43, "C18–C22": 1.54, "C22–C25": 1.51, "Ru1–C26": 2.15, "C25–C26": 1.48, "Ru1–H27": 1.63, "C26–C28": 1.49, "C28–C30": 1.45, "C25–C32": 1.44, "C30–C32": 1.43}, "bader_charge_e": 0.19, "bader_charges_e": {"Ru1": 0.4, "C2": 0.03, "C6": 0.07, "C9": -0.06, "C10": -0.08, "C12": -0.11, "C14": -0.07, "C16": -0.1, "C18": 0.03, "C22": 0.05, "C25": -0.12, "C26": -0.28, "C28": -0.12, "C30": -0.11, "C32": -0.12}, "work_function_eV": {"the_layer_alone": 6.59, "with_it": 5.18}, "wavenumbers_cm-1": "747i 36 57 66 74 83 93 102 117 118 131 157 168 201 222 236 244 251 264 311 340 366 381 406 417 439 551 567 578 610 624 648 703 754 759 770 802 805 807 825 842 862 867 886 893 917 949 973 974 980 998 1026 1029 1030 1038 1051 1053 1060 1173 1182 1190 1213 1250 1252 1284 1296 1302 1331 1351 1353 1356 1367 1370 1382 1414 1418 1440 1444 1451 1454 1462 1964 2913 2923 2947 2953 2966 3003 3016 3021 3024 3026 3066 3086 3097 3110 3140 3162 3165", "to_the_nearest_spectators_Å": ["H7–O(l) 2.37", "H11–C(l) 2.65", "H29–O(l) 2.67"], "structure_Å": "Ru1 0.00 0.00 1.61; C2 1.65 -1.56 4.95; H3 2.45 -2.04 5.52; H4 1.30 -2.29 4.20; H5 0.82 -1.36 5.64; C6 2.18 -0.29 4.29; H7 3.03 -0.52 3.64; H8 2.60 0.38 5.07; C9 1.18 0.54 3.54; C10 1.47 1.49 2.52; H11 2.46 1.70 2.13; C12 0.27 2.18 2.17; H13 0.20 3.04 1.51; C14 -0.80 1.63 2.95; H15 -1.84 1.96 2.96; C16 -0.25 0.60 3.76; H17 -0.81 0.01 4.48; C18 -1.35 -3.73 3.86; H19 -0.69 -4.51 4.27; H20 -1.08 -2.77 4.33; H21 -2.38 -3.98 4.15; C22 -1.25 -3.66 2.33; H23 -1.95 -2.90 1.95; H24 -1.58 -4.63 1.90; C25 0.14 -3.37 1.83; C26 0.72 -2.03 1.55; H27 -0.17 -1.37 2.47; C28 2.17 -2.23 1.30; H29 2.92 -1.46 1.53; C30 2.44 -3.64 1.54; H31 3.45 -4.05 1.68; C32 1.24 -4.30 1.93; H33 1.18 -5.27 2.43; Ru(s) 0.97 0.23 -0.99; Ru(s) -1.71 0.38 -0.21; Ru(s) -0.35 -1.99 -0.22; Ru(s) 0.95 -4.50 -0.20; Ru(s) 2.17 -2.19 -0.94; O(l) 4.76 0.79 2.68; C(l) 4.20 3.55 1.36; O(l) 5.31 -2.16 2.48"}}, "notes": ["In RPBE the reactant lies above the free molecule at this structure, so barriers and rates from that state mean little there."], "doubts": ["The barrier to getting through the layer from the gas has no estimate here, and may be what limits this step.", "Some of these results are doubtful; see the notes after them."], "notes_on_the_results": {"doubts": ["Ru(EtCp)2* has a ring that lies on the surface, and holds its Ru by only one carbon, so it's well on the way to splitting.", "Ru(EtCp)2* on the clean face has a ring that lies on the slab, and holds its Ru by only one carbon, so it's well on the way to splitting."]}, "run_times": ["a search for a fragment's layers with the learned potential PET-MAD (170 atoms): 7,143 s on 16 vCPUs (AMD EPYC).", "anneals by molecular dynamics, and relaxations with a learned potential, and not DFT (120 atoms): 60 s on one shared H100.", "relaxations with a learned potential, and not DFT (120 atoms): 2 s on one shared H100.", "rev-vdW-DF2 relaxation of a slab in our DFT code, 4 runs (120 atoms): 551 to 918 s each on 16 vCPUs (AMD EPYC, Intel Xeon).", "rev-vdW-DF2 single point on a slab in our DFT code, with a search for lower electronic states, 4 runs (120 to 153 atoms): 62 to 2,721 s each on 16 vCPUs (AMD EPYC, Intel Xeon).", "a search for a fragment's poses with the learned potential PET-MAD (133 atoms): 1,521 s on 16 vCPUs (AMD EPYC).", "a search for a step's saddles with the learned potential PET-MAD, 2 runs (133 to 153 atoms): 2,207 to 6,439 s each on 16 vCPUs (AMD EPYC, Intel Xeon).", "a search for a fragment's poses among spectators with the learned potential PET-MAD (153 atoms): 2,724 s on 16 vCPUs (Intel Xeon).", "rev-vdW-DF2 search for a saddle and its ends in our DFT code, with the learned potential PET-MAD choosing the steps (153 atoms): 3,570 s on 16 vCPUs (Intel Xeon).", "r²SCAN+rVV10 single point on a slab in our DFT code, with a search for lower electronic states, 2 runs (120 to 153 atoms): 522 to 553 s each on 16 vCPUs (AMD EPYC, Intel Xeon).", "optB88-vdW single point on a slab in our DFT code, with a search for lower electronic states, 2 runs (120 to 153 atoms): 124 to 140 s each on 16 vCPUs (Intel Xeon).", "RPBE single point on a slab in our DFT code, with a search for lower electronic states, 2 runs (120 to 153 atoms): 72 to 129 s each on 16 vCPUs (Intel Xeon).", "rev-vdW-DF2 force constants of an adsorbate by finite differences in our DFT code, 6 runs (153 atoms): 1,310 to 4,383 s each on 16 vCPUs (AMD EPYC, Intel Xeon)."]}